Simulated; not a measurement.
{"material": "A free film of polar orthorhombic (Pca2₁) HfO2 with (111) faces, 2 layers of cations thick, at its crystal's own lattice, with 4 × (H2O taken up) on each face of the cell", "series": ["A free film of polar orthorhombic (Pca2₁) HfO2 with (111) faces, 2 layers of cations thick, at its crystal's own lattice, with both faces ended alike. What changes is the ending.", "A free film of polar orthorhombic (Pca2₁) HfO2 with (111) faces, at its crystal's own lattice, with 4 × (H2O taken up) on each face of the cell. What changes is the thickness.", "A free film of polar orthorhombic (Pca2₁) HfO2 with (111) faces, 2 layers of cations thick, at its crystal's own lattice, with 4 × (H2O taken up) on each face of the cell. What changes is what cancels the polarisation's bound charge.", "A free film of HfO2 with faces that come from the fluorite cube's {111}, 2 layers of cations thick, at its crystal's own lattice, with 4 × (H2O taken up) on each face of the cell. What changes is the phase and its face.", "A free film of a compound in the phase polar orthorhombic (Pca2₁) with (111) faces, 2 layers of cations thick, at its crystal's own lattice, with 4 × (H2O taken up) on each face of the cell. What changes is the compound."], "method": "Plane-wave PAW DFT in VASP 6.6.1, with static nuclei and a 600 eV cutoff, on a neutral periodic film of Hf8O24H16 with 14 Å of vacuum and a dipole correction. It was cut from the crystal's r²SCAN+rVV10 structure (indexed on a cell of 5.225, 5.015 and 5.038 Å at 90.0°, 90.0° and 90.0°), with a face of 7.108 × 7.242 Å at 60.8°. Energies are on a 1×2 k-mesh that is shifted off Γ. Levels are on a 2×2 one with Γ, which can miss a band's edge, and so are HSE06's energies, as differences from r²SCAN+rVV10's. One-shot HSE06 is HSE06's energy and levels on r²SCAN+rVV10's orbitals, without self-consistency. There is no vibrational energy, substrate or electrode. The learned potential PET-MAD, with an electrostatic term of ours, relaxed 1451 arrangements of a face on 1 cut of the crystal, with the inside held, and then 48 whole films. It also relaxed 2 starts made from the forms that like films take at another thickness or strain, in a smaller cell or in a like compound. With steps from PET-MAD, r²SCAN+rVV10 relaxed 5 structures, and this is the lowest that keeps the phase. The others ended +0.00, +0.01, +0.10 and +0.13 eV from it. No larger cell was searched, and no other phase unless this film or a like one fell into it. Every atom was free, with no symmetry. The other functionals' values are single points on that structure and on its crystal's. By our own marks, a film keeps its phase if at most a twentieth of its middle layers' bonds break, as few are new, and as vectors they lie within 0.35 Å of the crystal's on average. A bond that moves by over 1.2 Å counts as broken.", "known_errors": ["r²SCAN+rVV10's adsorption energies of water, with no vibrations, against 10 heats measured on oxides' powders: 39% off on average (our mark is 25%), and 10 are too large in size; the changes between them are 59% off (mark 50%), and 26 of 33 go the right way. This missed our marks.", "r²SCAN+rVV10's adsorption energies of water and ammonia, with no vibrations, against 6 from thermal desorption off single faces of TiO2 and MgO: 24% off on average (our mark is 25%), and 5 are too large in size; the changes between them are 40% off (mark 50%), and 6 of 6 go the right way. This met our marks.", "r²SCAN+rVV10's surface energies with water, against 7 measured on powders: 62% off on average (our mark is 25%), and 0 are too large in size; the changes between them are 92% off (mark 50%), and 13 of 17 go the right way. This missed our marks.", "The crystals' ionisation energies in HSE06, one-shot or self-consistent, against 9 from photoemission on oxides and GaN: 7% off on average (our mark is 10%), and 3 are too large in size; the changes between them are 71% off (mark 50%), and 24 of 27 go the right way. This missed our marks.", "A search with twice the effort, from another seed, found a lower form, by over 0.02 J/m², in 3 of 34 films with an ending or moved ions that keep their phase. The largest gain was 0.09 J/m², or 8% of their mean surface energy.", "The records give the forms so found, but a film with no such start may have missed as much.", "With hydrogen on the faces, the levels depend on which of several nearly tied arrangements is lowest. In 33 of our first 94 watered films with several forms, those within 0.1 eV of each other differed by over 0.5 eV in the vacuum's step, and by up to 1.9 eV, or 30% of an ionisation energy.", "In PBEsol, Quantum ESPRESSO's energies for each area differ from VASP's by 1.1% on average, in 82 of our bare films.", "On average over the 348 of our bare HfO2 films that had both, one-shot HSE06 differs from self-consistent HSE06 by 0.3% in the energy for each area, +0.05 eV (+0.6%) in the ionisation energy and +0.13 eV (+2.5%) in the gap.", "Another code, our DFT code, with its own PAW files, puts the polar, antipolar and tetragonal crystals' r²SCAN+rVV10 energies over the monoclinic's within 2.1 meV per cation of VASP's, and within 3.5%."], "doubts": ["Some of these results are doubtful; see the notes after them."], "thickness_at_the_crystal's_density_nm": 0.59, "r²SCAN+rVV10_phase": "Of the 31 bonds that its middle has as cut, it has broken 0, and it has made 0 new. As vectors they lie 0.17 Å from the crystal's. The coordination there is 6.5. So it keeps its phase.", "energies": {"about": "The film's energy over that of its crystal and the gases, for the area of its two faces, so it's their mean. The cell takes up 8 H2O, as free molecules at 0 K.", "excess_energy_J_per_m2": {"r²SCAN+rVV10": -0.266, "r²SCAN": -0.301, "PBEsol": -0.363, "LDA": -0.688, "one-shot HSE06": -0.181, "HSE06": -0.189}, "the_compound's_usual_phase": "monoclinic (P2₁/c)", "the_film's_energy_over_that_phase's_crystal_and_the_gases_meV_per_cation": {"r²SCAN+rVV10": -141.6, "r²SCAN": -149.3, "PBEsol": -194.2, "LDA": -433.9, "one-shot HSE06": -55.1, "HSE06": -60.2}, "its_own_crystal's_part_of_that_meV_per_cation": {"r²SCAN+rVV10": 44.8, "r²SCAN": 61.7, "PBEsol": 60.0, "LDA": 48.6, "one-shot HSE06": 71.9, "HSE06": 72.4}, "coverage": "8.91 × (H2O taken up) per nm²", "energy_of_the_change_from_the_bare_film_eV": {"for": "each (H2O taken up)", "r²SCAN+rVV10": -1.31, "r²SCAN": -1.166, "PBEsol": -1.154, "LDA": -1.552, "one-shot HSE06": -0.989, "HSE06": -0.991, "methods_agree_on_the_sign": "yes"}}, "r²SCAN+rVV10_stress": {"about": "The film's stress beyond its crystal's, as the mean of its two faces. It's positive where a face would shrink, and x is along the cell's first axis.", "excess_stress_N_per_m": {"xx": -0.57, "yy": 0.11, "xy": -0.34}}, "r²SCAN+rVV10_polarisation": {"the_crystal's_bound_charge_by_formal_charges": "0.91 e on each face of the cell (33 μC/cm²), positive on the bottom", "cations'_mean_shift_against_the_anions_along_x_y_and_the_normal_A": {"in_the_crystal": [0.204, -0.114, -0.168], "in_the_film's_middle": [0.184, -0.104, -0.048]}, "about_that_shift": "The film's is only rough, and can be about 0.1 Å off. It's taken from the anions that are bonded to its middle cations, so it weighs them unevenly and takes in the next layers too."}, "levels_eV": {"the_top's_vacuum_over_the_bottom's": {"r²SCAN+rVV10": 0.39, "r²SCAN": 0.39, "PBEsol": 0.3, "LDA": 0.28, "HSE06": 0.45}, "about_the_edges": "Against the vacuum beside each face. The film's own edges are its last filled and first empty levels, wherever in the film they lie. The crystal's edges are those of the bulk, placed by the mean potential at the middle layers' cations, so they leave out surface states and confinement.", "the_film's_own_edges": {"r²SCAN+rVV10": {"top": {"ionisation_energy": 6.05, "electron_affinity": 1.39}, "bottom": {"ionisation_energy": 5.66, "electron_affinity": 1.0}, "gap": 4.66}, "one-shot HSE06": {"top": {"ionisation_energy": 6.83, "electron_affinity": 1.31}, "bottom": {"ionisation_energy": 6.44, "electron_affinity": 0.93}, "gap": 5.51}, "HSE06": {"top": {"ionisation_energy": 6.83, "electron_affinity": 1.4}, "bottom": {"ionisation_energy": 6.39, "electron_affinity": 0.96}, "gap": 5.43}}, "the_crystal's_edges": {"r²SCAN+rVV10": {"top": {"ionisation_energy": 6.05, "electron_affinity": 1.07}, "bottom": {"ionisation_energy": 5.66, "electron_affinity": 0.68}, "gap": 4.98}, "one-shot HSE06": {"top": {"ionisation_energy": 6.8, "electron_affinity": 0.57}, "bottom": {"ionisation_energy": 6.41, "electron_affinity": 0.18}, "gap": 6.23}, "HSE06": {"top": {"ionisation_energy": 6.83, "electron_affinity": 0.69}, "bottom": {"ionisation_energy": 6.38, "electron_affinity": 0.24}, "gap": 6.14}}, "change_in_the_crystal's_ionisation_energy_from_the_bare_film_as_the_faces'_mean": {"r²SCAN+rVV10": -1.48, "one-shot HSE06": -1.47, "HSE06": -1.45, "methods_agree_on_the_sign": "yes"}}, "r²SCAN+rVV10_structure": {"about": "Coordinations are Hoppe's effective ones, with their weighted bond lengths. An anion's charge is Bader's, with its hydrogens'. A face's anions are those down to 1.2 Å under its outer layer of cations.", "space_group_within_0.05_A": "P1", "its_cut_leaves_two_like_faces": false, "the_crystal": {"coordination": 6.8, "bond_A": 2.131, "bader_charge_e": 2.67, "anions": ["4 O on 3 cations at 2.10 Å, -1.32 e", "4 O on 4 cations at 2.17 Å, -1.34 e"]}, "layers_of_cations_from_the_top": {"coordination": [6.5, 6.4], "bond_A": [2.122, 2.114], "bader_charge_e": [2.67, 2.66]}, "spacings_between_them_A": [2.98], "their_changes_from_the_crystal's_percent": [1.4], "each_face's_anions_and_any_foreign_ones_inside": {"top": ["4 O on 3 cations at 2.10 Å, -1.31 e", "2 O on 4 cations at 2.18 Å, -1.34 e", "2 OH on 1 cation at 2.05 Å, -0.66 e", "2 OH on 2 cations at 2.13 Å, -0.68 e", "1 OH2 on 0 cations, -0.00 e", "1 OH2 on 1 cation at 2.32 Å, +0.02 e"], "bottom": ["5 O on 3 cations at 2.10 Å, -1.31 e", "1 O on 4 cations at 2.18 Å, -1.35 e", "2 OH on 1 cation at 2.11 Å, -0.70 e", "1 OH on 2 cations at 2.18 Å, -0.70 e", "1 OH on 3 cations at 2.29 Å, -0.70 e", "2 OH2 on 1 cation at 2.38 Å, -0.01 e"]}, "cell_A": [[7.108, 0.0, 0.0], [3.538, 6.319, 0.0], [0.0, 0.0, 24.4]], "fractional_positions": {"H": "0.6907 0.3804 0.7133; 0.6029 0.4429 0.6525; 0.9089 0.1568 0.6474; 0.8164 0.5761 0.6413; 0.1491 0.0576 0.6286; 0.2801 0.6462 0.6258; 0.3172 0.3492 0.6026; 0.7586 0.8862 0.5946; 0.0579 0.0718 0.3303; 0.7385 0.9179 0.3286; 0.6148 0.4483 0.3213; 0.4411 0.7716 0.3169; 0.8617 0.4919 0.3124; 0.0776 0.5017 0.3112; 0.4788 0.3459 0.3080; 0.0839 0.7857 0.2867", "O": "0.7374 0.3827 0.6765; 0.0263 0.0338 0.6277; 0.8580 0.6434 0.6132; 0.4149 0.5327 0.6123; 0.2510 0.2801 0.5815; 0.7120 0.0079 0.5684; 0.2961 0.9022 0.5498; 0.7795 0.3556 0.5496; 0.1160 0.6876 0.5301; 0.6566 0.7224 0.5039; 0.1137 0.2334 0.4909; 0.4955 0.3054 0.4898; 0.9087 0.9928 0.4540; 0.3803 0.6891 0.4412; 0.9627 0.5945 0.4332; 0.4501 0.0334 0.4327; 0.7838 0.3834 0.4102; 0.3127 0.3973 0.3863; 0.7702 0.9178 0.3670; 0.1391 0.0140 0.3635; 0.5834 0.6837 0.3316; 0.0161 0.4046 0.3192; 0.6266 0.3043 0.3178; 0.1564 0.6735 0.3128", "Hf": "0.9643 0.5156 0.5388; 0.9738 0.0329 0.5339; 0.4598 0.5774 0.5297; 0.4471 0.0576 0.5207; 0.6431 0.7156 0.4145; 0.6265 0.2174 0.4126; 0.1226 0.2727 0.4090; 0.1208 0.7377 0.3984"}}, "notes_on_the_results": {"doubts": ["By formal charges, the crystal's polarisation and any moved ions leave over 11 μC/cm² on each face. So its energy and stress include those of the field and the changed polarisation throughout it, and aren't its faces' own.", "Its polar shift is only rough, and can be off by up to 40% of the crystal's. It's taken from its middle cations' bonded anions alone, as the film is too thin or too rearranged for their whole cages.", "Some of its molecules are on no cation, and can turn at little cost, so its levels and the vacuum's step are those of just one of many nearly tied arrangements."]}, "run_times": ["a crystal's r²SCAN+rVV10 relaxation in VASP, with steps from PET-MAD, 6 runs (12 atoms): 264 to 519 s each on 8 vCPUs (AMD EPYC).", "a search of the faces with the learned potential PET-MAD, 5 runs (24 to 48 atoms): 103 to 1,310 s each on 16 vCPUs (AMD EPYC, Intel Xeon).", "a film's r²SCAN+rVV10 relaxation in VASP, with steps from PET-MAD (24 atoms): 348 s on 8 vCPUs (Intel Xeon).", "a film's r²SCAN+rVV10 relaxation in VASP, with steps from PET-MAD, 5 runs (48 atoms): 344 to 582 s each on 16 vCPUs (AMD EPYC).", "relaxations with the learned potential PET-MAD, 3 runs (24 to 48 atoms): 26 to 57 s each on 8 vCPUs (AMD EPYC, Intel Xeon).", "a film's single points in VASP, in r²SCAN+rVV10, r²SCAN, PBEsol and the LDA, with Bader's charges by critic2 (48 atoms): 408 s on 16 vCPUs (AMD EPYC).", "a film's one-shot HSE06 single point in VASP, after one in r²SCAN+rVV10, 2 runs (24 to 48 atoms): 228 to 474 s each on 16 vCPUs (AMD EPYC).", "a film's HSE06 single point in VASP, after one in r²SCAN+rVV10 (48 atoms): 1,740 s on 32 vCPUs (AMD EPYC).", "a crystal's single points in VASP, in r²SCAN+rVV10, r²SCAN, PBEsol and the LDA, with Bader's charges by critic2, 2 runs (12 atoms): 207 to 257 s each on 8 vCPUs (AMD EPYC).", "a crystal's one-shot HSE06 single point in VASP, after one in r²SCAN+rVV10, 3 runs (12 atoms): 124 to 188 s each on 8 vCPUs (AMD EPYC).", "a crystal's HSE06 single point in VASP, after one in r²SCAN+rVV10, 3 runs (12 atoms): 583 to 1,121 s each on 32 vCPUs (AMD EPYC).", "a crystal's r²SCAN+rVV10 relaxation in VASP, with steps from PET-MAD, 3 runs (12 to 24 atoms): 415 to 482 s each on 16 vCPUs (AMD EPYC).", "a crystal's single points in VASP, in r²SCAN+rVV10, r²SCAN, PBEsol and the LDA, with Bader's charges by critic2 (12 atoms): 176 s on 16 vCPUs (AMD EPYC).", "a film's single points in VASP, in r²SCAN+rVV10, r²SCAN, PBEsol and the LDA, with Bader's charges by critic2 (24 atoms): 593 s on 8 vCPUs (AMD EPYC).", "a film's HSE06 single point in VASP, after one in r²SCAN+rVV10 (24 atoms): 1,163 s on 16 vCPUs (AMD EPYC).", "a molecule's r²SCAN+rVV10 relaxation in VASP, and its single points in the other functionals (3 atoms): 457 s on 16 vCPUs (AMD EPYC)."]}